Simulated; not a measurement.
{"formula": "Li4MoO5", "space_group": "P-1", "property": "electric field gradients and quadrupole couplings", "method": {"name": "r²SCAN", "program": "dft", "known_error": "In our tests on 74 crystals, 83 quadrupole couplings of various elements lay typically 10% from the measured ones, and within 25% four times in five, though small ones can be far off."}, "notes": ["The gradients are for atoms at rest. Vzz is the tensor's principal value of largest size. A coupling is the size of eQVzz/h, for the isotope's tabulated quadrupole moment Q (Stone, IAEA, INDC(NDS)-0833, 2021). A site's number counts its element's sites in the structure's order.", "The remaining notes are on the crystal's structure and ground state.", "A real form can lie above another if it is made at high pressure or temperature. DFT can also misrank two forms, as r²SCAN puts rutile above anatase, and hcp Co above bcc.", "In a wide-gap oxide of Ti, V, Nb, Ta, Mo or W, the gap in r²SCAN is typically 0 to 15% below the measured edge of absorption, by our tests."], "caution": "Some of these results are doubtful; see the notes after them.", "values": {"sites": {"Li1": {"Vzz_1e21_V_per_m2": 0.061, "asymmetry": 0.61, "Vzz_axis": "at 87° to its shortest bond (to O)", "isotope": "7Li", "quadrupole_coupling_size_MHz": 0.059, "highest_NQR_line_MHz": 0.031}, "Li2": {"Vzz_1e21_V_per_m2": 0.142, "asymmetry": 0.36, "Vzz_axis": "towards a neighbouring O", "isotope": "7Li", "quadrupole_coupling_size_MHz": 0.137, "highest_NQR_line_MHz": 0.07}, "Li3": {"Vzz_1e21_V_per_m2": 0.076, "asymmetry": 0.79, "Vzz_axis": "towards a neighbouring O", "isotope": "7Li", "quadrupole_coupling_size_MHz": 0.074, "highest_NQR_line_MHz": 0.04}, "Li4": {"Vzz_1e21_V_per_m2": -0.062, "asymmetry": 0.93, "Vzz_axis": "at 49° to its shortest bond (to O)", "isotope": "7Li", "quadrupole_coupling_size_MHz": 0.06, "highest_NQR_line_MHz": 0.034}, "Li5": {"Vzz_1e21_V_per_m2": 0.049, "asymmetry": 0.23, "Vzz_axis": "at 74° to its shortest bond (to O)", "isotope": "7Li", "quadrupole_coupling_size_MHz": 0.047, "highest_NQR_line_MHz": 0.024}, "Mo": {"Vzz_1e21_V_per_m2": 11.2, "asymmetry": 0.65, "isotope": "95Mo", "quadrupole_coupling_size_MHz": 5.93, "highest_NQR_line_MHz": 1.66}, "O1": {"Vzz_1e21_V_per_m2": 1.92, "asymmetry": 0.31, "isotope": "17O", "quadrupole_coupling_size_MHz": 1.19, "highest_NQR_line_MHz": 0.35}, "O2": {"Vzz_1e21_V_per_m2": 3.01, "asymmetry": 0.23, "isotope": "17O", "quadrupole_coupling_size_MHz": 1.86, "highest_NQR_line_MHz": 0.553}, "O3": {"Vzz_1e21_V_per_m2": 1.74, "asymmetry": 0.36, "isotope": "17O", "quadrupole_coupling_size_MHz": 1.08, "highest_NQR_line_MHz": 0.315}, "O4": {"Vzz_1e21_V_per_m2": -3.23, "asymmetry": 0.29, "isotope": "17O", "quadrupole_coupling_size_MHz": 2.0, "highest_NQR_line_MHz": 0.59}, "O5": {"Vzz_1e21_V_per_m2": 1.19, "asymmetry": 0.8, "isotope": "17O", "quadrupole_coupling_size_MHz": 0.737, "highest_NQR_line_MHz": 0.202}}}, "structure": {"cell": {"a": 5.045, "b": 5.111, "c": 7.652, "alpha": 107.93, "beta": 102.26, "gamma": 101.52}, "sites": [["Li", "1a", 0, 0, 0], ["Li", "1f", 0.5, 0, 0.5], ["Li", "2i", 0.0784, 0.1872, 0.703], ["Li", "2i", 0.1878, 0.3844, 0.3886], ["Li", "2i", 0.2809, 0.6046, 0.0986], ["Mo", "2i", 0.3979, 0.7678, 0.7824], ["O", "2i", 0.0755, 0.6069, 0.8447], ["O", "2i", 0.1696, 0.8125, 0.5753], ["O", "2i", 0.2759, 0.0129, 0.2479], ["O", "2i", 0.3688, 0.1782, 0.9595], ["O", "2i", 0.4504, 0.4259, 0.6614]], "relaxed_in": "r²SCAN", "starting_structure": "a measured one from the Crystallography Open Database"}, "ground_state": {"method": "r²SCAN", "program": "dft", "energy_above_hull_meV_per_atom": 11, "magnetic_order": "none"}, "notes_on_the_results": {"notes": ["Where the asymmetry is near 1, Vzz's sign and axis say little.", "The remaining notes are on the crystal's structure and ground state.", "The crystal lies 11 meV per atom above another structure of this formula, one from OQMD in space group C2/c."]}, "run_times": {"this_property": ["r²SCAN single point with electric field gradients (20 atoms, 216 k-points): 8 s on 16 vCPUs (AMD EPYC)."]}}